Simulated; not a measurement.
{"formula": "CsAc2PtO5", "space_group": "P4/mbm", "property": "electric field gradients and quadrupole couplings", "method": {"name": "r²SCAN", "program": "dft", "known_error": "In our tests on 74 crystals, none a known magnet or with a U, 83 quadrupole couplings lay typically 10% from the measured ones, but small ones can be far off, and in four salts with nearly degenerate d orbitals Fe's Mössbauer splittings were mostly 1.6 to 3 times too large."}, "notes": ["The gradients are for atoms at rest. Vzz is the tensor's principal value of largest size. A coupling is the size of eQVzz/h, for the isotope's tabulated quadrupole moment Q (Stone, IAEA, INDC(NDS)-0833, 2021). A site's number counts its element's sites in the structure's order.", "Spin–orbit coupling is left out, which can move the gradients at and beside Pt. In our tests it moved some heavy elements' by next to nothing, and Bi's in Bi₂Se₃ by over half.", "We haven't compared a gradient at Ac with measurement, so the known error doesn't cover it.", "The gradients are those of the magnetic state, whose order, uneven filling of the orbitals or slight distortion can give a site a gradient or an asymmetry that the structure's symmetry forbids. Where it makes a site's atoms differ, the largest is given. An NQR line leaves out the hyperfine field of that order, which would split it.", "The remaining notes are on the crystal's structure and ground state.", "The magnetic orders were compared without spin–orbit coupling, which is strong on Pt, and can change which is lowest.", "r²SCAN can choose the wrong magnetic order, or give one to a crystal that really has none."], "caution": "The crystal's structure or ground state is in some doubt; see the notes after the results.", "values": {"sites": {"Cs": {"Vzz_1e21_V_per_m2": -11.7, "asymmetry": 0.0, "isotope": "133Cs", "quadrupole_coupling_size_MHz": 0.969, "highest_NQR_line_MHz": 0.208}, "Pt": {"Vzz_1e21_V_per_m2": null}, "Ac": {"Vzz_1e21_V_per_m2": 29.1, "asymmetry": 0.06}, "O1": {"Vzz_1e21_V_per_m2": -1.73, "asymmetry": 0.0, "Vzz_axis": "along c (towards a neighbouring Cs)", "isotope": "17O", "quadrupole_coupling_size_MHz": 1.07, "highest_NQR_line_MHz": 0.321}, "O2": {"Vzz_1e21_V_per_m2": 8.45, "asymmetry": 0.47, "Vzz_axis": "towards a neighbouring Pt", "isotope": "17O", "quadrupole_coupling_size_MHz": 5.23, "highest_NQR_line_MHz": 1.51}}}, "structure": {"cell": {"a": 7.295, "c": 5.965}, "sites": [["Cs", "2a", 0, 0, 0], ["Pt", "2d", 0, 0.5, 0], ["Ac", "4h", 0.1819, 0.6819, 0.5], ["O", "2b", 0, 0, 0.5], ["O", "8k", 0.3726, 0.8726, 0.2468]], "relaxed_in": "r²SCAN", "starting_structure": "a calculated one from the Alexandria database"}, "ground_state": {"method": "r²SCAN", "program": "dft", "energy_above_hull_meV_per_atom": 28, "magnetic_order": "antiferromagnetic"}, "notes_on_the_results": {"notes": ["In 10²¹ V/m², Vzz comes out as −18.1 (asymmetry 0.62) at Pt. That isn't given as a value, since it's what is left of large parts that cancel, on which our codes have disagreed.", "By Löwdin's projections, O1's p orbital along the axis of Vzz holds 1.65 electrons, and the two across it 1.62 each on average; O2's p orbital along the axis of Vzz holds 1.50 electrons, and the two across it 1.68 each on average. These counts move charge from anions to cations, so they compare only between sites with like neighbours, and to about 0.03 electron. In our tests an imbalance of under 0.2 electron followed the gradient poorly.", "The remaining notes are on the crystal's structure and ground state.", "The ground state's band edges weren't searched for again with spin–orbit coupling, so its gap with that may be too wide.", "Without a U, the gap in r²SCAN of a compound with moments on an open d shell can be several times too narrow.", "Spin–orbit coupling takes the ground state's largest spin moment from 0.40 to 0.26 μB."]}, "run_times": {"this_property": ["r²SCAN single point with electric field gradients (36 atoms, 150 k-points, spin-polarised): 69 s on 16 vCPUs (Intel Xeon).", "r²SCAN single point (36 atoms, 150 k-points, spin-polarised): 2.7 min on 16 vCPUs (Intel Xeon).", "Together these used 61 vCPU-minutes."]}}